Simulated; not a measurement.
{"formula": "ZrTi2B6", "space_group": "P6/mmm", "property": "optical response and colour of a metal", "method": {"name": "r²SCAN", "program": "dft", "known_error": "In our tests on 21 metals, its reflectance near 633 nm missed the measured one by 4 percentage points in the median, but by 19 to 28 in copper, TiN and AuAl₂, and in an earlier test by 38 in VN."}, "notes": ["The spectrum is that of independent particles, without local fields or spin–orbit coupling. The free electrons' damping isn't calculated, but taken as 0.1 eV. The transitions between bands are smeared by 0.1 eV, and their lifetimes, which would smooth peaks and dips, are left out.", "A reflectance is a flat surface's at normal incidence, and the colour is that of its mirror reflection in daylight. They and ε are means over polarisations. The film is free-standing and has that mean ε, and the sunlight is AM1.5G. The sphere is far smaller than the wavelength, and a value for a range is a mean over photon energy.", "The lowest plasmon is taken as the first energy at which ε₁ rises through zero with an ε₂ under 2, or under 5 if that zero is sharp. The strongest peak of energy loss can lie far higher. Over 8 eV ε₁ often grazes zero, so the plasmon can be many eV wide, and another zero could have counted. Its energy hasn't been tested against measurement."], "structure": {"cell": {"a": 5.328, "c": 3.353}, "sites": [["Zr", "1a", 0, 0, 0], ["Ti", "2c", "1/3", "2/3", 0], ["B", "6k", 0.3381, 0, 0.5]], "relaxed_in": "r²SCAN", "starting_structure": "a calculated one from the Alexandria database"}, "values": {"unscreened_plasma_energy_of_free_electrons_eV": 3.91, "least_unscreened_plasma_energy_over_polarisations_eV": 3.77, "polarisation_of_plasmon_and_onset": "none, as they are those of the mean ε", "lowest_plasmon_eV": 22.03, "interband_onset_eV": null, "reflectance_percent": {"450 nm": 49, "550 nm": 55, "633 nm": 56, "650 nm": 56}, "permittivity_at_633_nm": {"ε1": 0.45, "ε2": 23}, "interband_ε2": {"0.5 eV": 34, "0.75 eV": 38, "1 eV": 37, "1.25 eV": 34, "1.5 eV": 29, "2 eV": 23, "3 eV": 13, "5 eV": 11}, "colour_CIELAB": {"L*": 79, "a*": 0, "b*": 5, "C*": 5}, "sunlight_absorbed_by_an_opaque_piece_percent": 43, "daylight_through_a_10_nm_film_percent": 22, "width_of_hyperbolic_range_eV": 0.0, "absorption_of_a_small_sphere_in_water_um2_per_um3": {"400 to 700 nm": 15, "700 to 1350 nm": 4.4}, "mean_interband_ε2_from_800_to_2500_nm": 35}, "ground_state": {"method": "r²SCAN", "program": "dft", "energy_above_hull_meV_per_atom": 39, "magnetic_order": "none"}, "notes_on_the_results": {"notes": ["The free electrons' plasma energy is 3.91 eV (4.0 across c and 3.8 along c). The mean ε₁ first rises through zero at 0.60 eV, but with an ε₂ of 43 that is too damped to count as a plasmon. The lowest zero that is sharp, or has little loss, is the plasmon at 22.03 eV.", "Up to 8 eV, the mean ε₂ of the transitions between bands has a local peak of 38 at 0.8 eV. It is already over 1 at 0.3 eV, the lowest energy that is looked at, so no onset is given. A clear window, in which it stays under 1 just above the plasmon, is looked for only where the plasmon lies under 5 eV.", "At 633 nm, by axis, ε is −0.36 + 23i across c and 2.1 + 25i along c.", "The absorption of a small sphere of it in water has no strong, clear peak between 0.5 and 5 eV, but rises to 40 μm² per μm³ by 5 eV. The sphere's plasmon needs ε₁ near −3.5 and a small ε₂.", "From 5.06 eV to 6.16 eV, ε₁ is negative for one polarisation and positive for another, and that is the widest of several such stretches. But to count as hyperbolic it has to be larger in size than ε₂ in both, and no such range is 0.05 eV wide. Within that stretch it comes nearest at 5.48 eV, where ε is 1.8 + 7.8i across c and −3.4 + 10i along c."]}, "run_times": {"this_property": ["r²SCAN single point with independent-particle optics (9 atoms, 832 k-points, 74 bands, k·p interpolation between the k-points): 36 s on 4 vCPUs (AMD EPYC)."]}}